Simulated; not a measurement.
{"formula": "La3GaO6", "space_group": "Cmc2_1", "property": "shifts of the vibrations at Γ with pressure", "method": {"name": "harmonic modes at Γ, from force constants by perturbation theory in r²SCAN, in cells with 2% less and more volume, with the shape and atoms relaxed", "program": "The DFT code, with our own scripts for the modes and their slopes", "known_error": "In our tests on 14 insulators without moments, half of 62 measured slopes, all under 10 cm⁻¹ per GPa, were met within 0.4, and nine in ten within 1.1."}, "notes": ["A Grüneisen parameter is −d ln ν/d ln V, and a slope is that times the frequency over the bulk modulus, both at zero pressure and 0 K.", "In our tests, two codes' Grüneisen parameters differed by up to 0.15 for lines above 170 cm⁻¹, and mostly by up to 0.4 for those from 90 to 150, and none under 90 was compared. For a line near 90 cm⁻¹ that pressure softens fast, they were −5.9 and −4.4.", "Polar modes are taken at their transverse frequencies.", "The remaining notes are on the crystal's structure and ground state.", "The gap in r²SCAN is typically 20 to 30% too narrow, by our tests."], "structure": {"cell": {"a": 9.404, "b": 11.829, "c": 5.684}, "sites": [["La", "4a", 0, 0.1053, 0], ["La", "8b", 0.1937, 0.3929, 0.0375], ["Ga", "4a", 0, 0.3085, 0.5752], ["O", "4a", 0, 0.286, 0.2537], ["O", "4a", 0, 0.4547, 0.6992], ["O", "8b", 0.1516, 0.2402, 0.7365], ["O", "8b", 0.159, 0.0114, 0.2719]], "relaxed_in": "r²SCAN", "starting_structure": "a calculated one from the Materials Project"}, "values": {"highest_mode_slope_cm-1_per_GPa": 4.0, "highest_mode_gruneisen_parameter": 0.76, "least_gruneisen_parameter_of_modes_from_50_cm-1": 0.2, "modes": [{"frequency_cm-1": 65, "symmetry": "A2", "allowed_in": "Raman", "gruneisen_parameter": 0.2, "slope_cm-1_per_GPa": 0.1, "kinetic_energy_and_motion": "La 82%"}, {"frequency_cm-1": 95, "symmetry": "B1", "allowed_in": "Raman and infrared", "gruneisen_parameter": 1.6, "slope_cm-1_per_GPa": 1.2, "kinetic_energy_and_motion": "La 96%"}, {"frequency_cm-1": 102, "symmetry": "B1", "allowed_in": "Raman and infrared", "gruneisen_parameter": 1.4, "slope_cm-1_per_GPa": 1.2, "kinetic_energy_and_motion": "La 89%"}, {"frequency_cm-1": 106, "symmetry": "B2", "allowed_in": "Raman and infrared", "gruneisen_parameter": 1.8, "slope_cm-1_per_GPa": 1.5, "kinetic_energy_and_motion": "La 93%"}, {"frequency_cm-1": 110, "symmetry": "A1", "allowed_in": "Raman and infrared", "gruneisen_parameter": 1.5, "slope_cm-1_per_GPa": 1.4, "kinetic_energy_and_motion": "La 88%"}, {"frequency_cm-1": 111, "symmetry": "A2", "allowed_in": "Raman", "gruneisen_parameter": 1.1, "slope_cm-1_per_GPa": 1.0, "kinetic_energy_and_motion": "La 95%"}, {"frequency_cm-1": 121, "symmetry": "A1", "allowed_in": "Raman and infrared", "gruneisen_parameter": 0.3, "slope_cm-1_per_GPa": 0.3, "kinetic_energy_and_motion": "La 58%, Ga 33%"}, {"frequency_cm-1": 125, "symmetry": "A1", "allowed_in": "Raman and infrared", "gruneisen_parameter": 1.2, "slope_cm-1_per_GPa": 1.2, "kinetic_energy_and_motion": "La 92%"}, {"frequency_cm-1": 128, "symmetry": "B2", "allowed_in": "Raman and infrared", "gruneisen_parameter": 1.4, "slope_cm-1_per_GPa": 1.4, "kinetic_energy_and_motion": "La 93%"}, {"frequency_cm-1": 131, "symmetry": "A2", "allowed_in": "Raman", "gruneisen_parameter": 2.7, "slope_cm-1_per_GPa": 2.8, "kinetic_energy_and_motion": "La 83%, O 15%"}, {"frequency_cm-1": 137, "symmetry": "A2", "allowed_in": "Raman", "gruneisen_parameter": 1.1, "slope_cm-1_per_GPa": 1.2, "kinetic_energy_and_motion": "La 58%, Ga 30%"}, {"frequency_cm-1": 141, "symmetry": "B1", "allowed_in": "Raman and infrared", "gruneisen_parameter": 2.4, "slope_cm-1_per_GPa": 2.7, "kinetic_energy_and_motion": "Ga 36%, La 36%, O 28%; shifts GaO₄ groups"}, {"frequency_cm-1": 153, "symmetry": "B2", "allowed_in": "Raman and infrared", "gruneisen_parameter": 1.3, "slope_cm-1_per_GPa": 1.6, "kinetic_energy_and_motion": "Ga 41%, La 39%, O 20%; shifts GaO₄ groups"}, {"frequency_cm-1": 154, "symmetry": "A1", "allowed_in": "Raman and infrared", "gruneisen_parameter": 3.2, "slope_cm-1_per_GPa": 4.0, "kinetic_energy_and_motion": "O 56%, La 22%, Ga 22%; stretches La–O"}, {"frequency_cm-1": 159, "symmetry": "A2", "allowed_in": "Raman", "gruneisen_parameter": 2.1, "slope_cm-1_per_GPa": 2.7, "kinetic_energy_and_motion": "La 61%, Ga 20%, O 19%"}, {"frequency_cm-1": 164, "symmetry": "B2", "allowed_in": "Raman and infrared", "gruneisen_parameter": 2.2, "slope_cm-1_per_GPa": 3.0, "kinetic_energy_and_motion": "Ga 44%, La 36%, O 21%; shifts GaO₄ groups"}, {"frequency_cm-1": 179, "symmetry": "A1", "allowed_in": "Raman and infrared", "gruneisen_parameter": 1.81, "slope_cm-1_per_GPa": 2.6, "kinetic_energy_and_motion": "La 50%, Ga 28%, O 22%"}, {"frequency_cm-1": 185, "symmetry": "B2", "allowed_in": "Raman and infrared", "gruneisen_parameter": 1.31, "slope_cm-1_per_GPa": 2.0, "kinetic_energy_and_motion": "La 93%"}, {"frequency_cm-1": 192, "symmetry": "B1", "allowed_in": "Raman and infrared", "gruneisen_parameter": 2.56, "slope_cm-1_per_GPa": 4.0, "kinetic_energy_and_motion": "O 88%; turns GaO₄ groups"}, {"frequency_cm-1": 192, "symmetry": "A2", "allowed_in": "Raman", "gruneisen_parameter": 1.64, "slope_cm-1_per_GPa": 2.6, "kinetic_energy_and_motion": "O 91%; turns GaO₄ groups"}, {"frequency_cm-1": 212, "symmetry": "A1", "allowed_in": "Raman and infrared", "gruneisen_parameter": 1.84, "slope_cm-1_per_GPa": 3.2, "kinetic_energy_and_motion": "O 64%, La 19%, Ga 16%; stretches La–O"}, {"frequency_cm-1": 218, "symmetry": "B1", "allowed_in": "Raman and infrared", "gruneisen_parameter": 1.25, "slope_cm-1_per_GPa": 2.2, "kinetic_energy_and_motion": "La 80%, O 16%"}, {"frequency_cm-1": 225, "symmetry": "B2", "allowed_in": "Raman and infrared", "gruneisen_parameter": 1.52, "slope_cm-1_per_GPa": 2.8, "kinetic_energy_and_motion": "La 56%, O 22%, Ga 22%"}, {"frequency_cm-1": 229, "symmetry": "A1", "allowed_in": "Raman and infrared", "gruneisen_parameter": 1.42, "slope_cm-1_per_GPa": 2.6, "kinetic_energy_and_motion": "La 77%, O 16%"}, {"frequency_cm-1": 237, "symmetry": "A2", "allowed_in": "Raman", "gruneisen_parameter": 1.9, "slope_cm-1_per_GPa": 3.6, "kinetic_energy_and_motion": "O 86%; turns GaO₄ groups"}, {"frequency_cm-1": 267, "symmetry": "A1", "allowed_in": "Raman and infrared", "gruneisen_parameter": 1.8, "slope_cm-1_per_GPa": 3.9, "kinetic_energy_and_motion": "O 89%; stretches La–O"}, {"frequency_cm-1": 268, "symmetry": "B1", "allowed_in": "Raman and infrared", "gruneisen_parameter": 1.39, "slope_cm-1_per_GPa": 3.0, "kinetic_energy_and_motion": "O 94%; stretches La–O"}, {"frequency_cm-1": 268, "symmetry": "B2", "allowed_in": "Raman and infrared", "gruneisen_parameter": 2.03, "slope_cm-1_per_GPa": 4.4, "kinetic_energy_and_motion": "O 94%; turns GaO₄ groups"}, {"frequency_cm-1": 285, "symmetry": "B1", "allowed_in": "Raman and infrared", "gruneisen_parameter": 1.49, "slope_cm-1_per_GPa": 3.5, "kinetic_energy_and_motion": "O 85%; stretches La–O"}, {"frequency_cm-1": 286, "symmetry": "B2", "allowed_in": "Raman and infrared", "gruneisen_parameter": 0.98, "slope_cm-1_per_GPa": 2.3, "kinetic_energy_and_motion": "O 83%; bends GaO₄ groups"}, {"frequency_cm-1": 287, "symmetry": "B1", "allowed_in": "Raman and infrared", "gruneisen_parameter": 1.62, "slope_cm-1_per_GPa": 3.8, "kinetic_energy_and_motion": "O 94%; stretches La–O"}, {"frequency_cm-1": 295, "symmetry": "A1", "allowed_in": "Raman and infrared", "gruneisen_parameter": 1.54, "slope_cm-1_per_GPa": 3.7, "kinetic_energy_and_motion": "O 95%; stretches La–O"}, {"frequency_cm-1": 298, "symmetry": "A2", "allowed_in": "Raman", "gruneisen_parameter": 1.67, "slope_cm-1_per_GPa": 4.0, "kinetic_energy_and_motion": "O 97%; stretches La–O"}, {"frequency_cm-1": 299, "symmetry": "B1", "allowed_in": "Raman and infrared", "gruneisen_parameter": 1.23, "slope_cm-1_per_GPa": 3.0, "kinetic_energy_and_motion": "O 88%; stretches La–O"}, {"frequency_cm-1": 301, "symmetry": "A2", "allowed_in": "Raman", "gruneisen_parameter": 1.92, "slope_cm-1_per_GPa": 4.7, "kinetic_energy_and_motion": "O 97%; stretches La–O"}, {"frequency_cm-1": 302, "symmetry": "A1", "allowed_in": "Raman and infrared", "gruneisen_parameter": 1.1, "slope_cm-1_per_GPa": 2.7, "kinetic_energy_and_motion": "O 83%; bends GaO₄ groups"}, {"frequency_cm-1": 302, "symmetry": "B2", "allowed_in": "Raman and infrared", "gruneisen_parameter": 1.3, "slope_cm-1_per_GPa": 3.2, "kinetic_energy_and_motion": "O 90%; bends GaO₄ groups"}, {"frequency_cm-1": 326, "symmetry": "A2", "allowed_in": "Raman", "gruneisen_parameter": 1.53, "slope_cm-1_per_GPa": 4.0, "kinetic_energy_and_motion": "O 92%; bends GaO₄ groups"}, {"frequency_cm-1": 339, "symmetry": "A1", "allowed_in": "Raman and infrared", "gruneisen_parameter": 1.21, "slope_cm-1_per_GPa": 3.3, "kinetic_energy_and_motion": "O 95%; stretches La–O"}, {"frequency_cm-1": 344, "symmetry": "B1", "allowed_in": "Raman and infrared", "gruneisen_parameter": 1.59, "slope_cm-1_per_GPa": 4.5, "kinetic_energy_and_motion": "O 98%; stretches La–O"}, {"frequency_cm-1": 354, "symmetry": "A1", "allowed_in": "Raman and infrared", "gruneisen_parameter": 1.32, "slope_cm-1_per_GPa": 3.8, "kinetic_energy_and_motion": "O 79%, Ga 21%; bends GaO₄ groups"}, {"frequency_cm-1": 357, "symmetry": "B2", "allowed_in": "Raman and infrared", "gruneisen_parameter": 1.64, "slope_cm-1_per_GPa": 4.7, "kinetic_energy_and_motion": "O 98%; stretches La–O"}, {"frequency_cm-1": 378, "symmetry": "A2", "allowed_in": "Raman", "gruneisen_parameter": 0.63, "slope_cm-1_per_GPa": 1.9, "kinetic_energy_and_motion": "O 95%; stretches La–O"}, {"frequency_cm-1": 381, "symmetry": "B2", "allowed_in": "Raman and infrared", "gruneisen_parameter": 1.15, "slope_cm-1_per_GPa": 3.5, "kinetic_energy_and_motion": "O 83%; bends GaO₄ groups"}, {"frequency_cm-1": 450, "symmetry": "B1", "allowed_in": "Raman and infrared", "gruneisen_parameter": 1.29, "slope_cm-1_per_GPa": 4.7, "kinetic_energy_and_motion": "O 89%; stretches La–O"}, {"frequency_cm-1": 482, "symmetry": "B2", "allowed_in": "Raman and infrared", "gruneisen_parameter": 0.94, "slope_cm-1_per_GPa": 3.7, "kinetic_energy_and_motion": "O 96%; stretches La–O"}, {"frequency_cm-1": 486, "symmetry": "A2", "allowed_in": "Raman", "gruneisen_parameter": 1.01, "slope_cm-1_per_GPa": 4.0, "kinetic_energy_and_motion": "O 97%; stretches La–O"}, {"frequency_cm-1": 505, "symmetry": "A1", "allowed_in": "Raman and infrared", "gruneisen_parameter": 1.01, "slope_cm-1_per_GPa": 4.1, "kinetic_energy_and_motion": "O 97%; stretches La–O"}, {"frequency_cm-1": 516, "symmetry": "B2", "allowed_in": "Raman and infrared", "gruneisen_parameter": 1.08, "slope_cm-1_per_GPa": 4.5, "kinetic_energy_and_motion": "O 92%; stretches La–O"}, {"frequency_cm-1": 538, "symmetry": "B2", "allowed_in": "Raman and infrared", "gruneisen_parameter": 0.76, "slope_cm-1_per_GPa": 3.3, "kinetic_energy_and_motion": "O 87%; stretches Ga–O antisymmetrically"}, {"frequency_cm-1": 541, "symmetry": "A1", "allowed_in": "Raman and infrared", "gruneisen_parameter": 0.77, "slope_cm-1_per_GPa": 3.4, "kinetic_energy_and_motion": "O 84%, Ga 16%; stretches Ga–O antisymmetrically"}, {"frequency_cm-1": 547, "symmetry": "B1", "allowed_in": "Raman and infrared", "gruneisen_parameter": 0.95, "slope_cm-1_per_GPa": 4.2, "kinetic_energy_and_motion": "O 93%; stretches Ga–O antisymmetrically"}, {"frequency_cm-1": 563, "symmetry": "A2", "allowed_in": "Raman", "gruneisen_parameter": 0.87, "slope_cm-1_per_GPa": 4.0, "kinetic_energy_and_motion": "O 88%; stretches Ga–O antisymmetrically"}, {"frequency_cm-1": 581, "symmetry": "A1", "allowed_in": "Raman and infrared", "gruneisen_parameter": 1.34, "slope_cm-1_per_GPa": 6.3, "kinetic_energy_and_motion": "O 85%, Ga 15%; stretches Ga–O antisymmetrically"}, {"frequency_cm-1": 599, "symmetry": "B2", "allowed_in": "Raman and infrared", "gruneisen_parameter": 1.3, "slope_cm-1_per_GPa": 6.3, "kinetic_energy_and_motion": "O 92%; stretches Ga–O antisymmetrically"}, {"frequency_cm-1": 623, "symmetry": "A1", "allowed_in": "Raman and infrared", "gruneisen_parameter": 0.8, "slope_cm-1_per_GPa": 4.1, "kinetic_energy_and_motion": "O 99%; stretches Ga–O symmetrically"}, {"frequency_cm-1": 641, "symmetry": "B2", "allowed_in": "Raman and infrared", "gruneisen_parameter": 0.76, "slope_cm-1_per_GPa": 4.0, "kinetic_energy_and_motion": "O 97%; stretches Ga–O"}], "bulk_modulus_GPa": 123, "percent_change_of_axes_for_1_percent_of_volume": {"a": 0.38, "b": 0.39, "c": 0.23}}, "ground_state": {"method": "r²SCAN", "program": "dft", "energy_above_hull_meV_per_atom": 0, "magnetic_order": "none"}, "notes_on_the_results": {"notes": ["A separate calculation of its harmonic spectrum, by frozen waves, found no imaginary mode at its own wavevectors."]}, "run_times": {"this_property": ["r²SCAN relaxation in a fixed cell, 6 runs (20 atoms, 120 k-points): from 25 s (3 steps) to 39 s (5 steps) on 16 vCPUs (AMD EPYC), summing to 3.1 min.", "r²SCAN DFPT Γ-point phonons with their ground state, 3 runs (20 atoms, 32 k-points): 38 to 60 s each on 16 vCPUs (AMD EPYC), summing to 2.6 min.", "Together these used 91 vCPU-minutes."]}}